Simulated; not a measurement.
{"formula": "La2CoAgIn", "space_group": "P4/mmm", "property": "relaxed structure and formation energy", "method": {"name": "r²SCAN", "program": "dft", "known_error": "On alloys and other crystals with few anions or none in our tests, it missed measured formation enthalpies by 0.05 eV per atom and volumes by 1.5% on average. Its competing phases and elements may have used any of our builds. Put on one zero, their energies agreed within 0.13 meV per atom in nine of ten, but about one magnetic run in fifty ended in another state."}, "notes": ["A learned potential took the relaxation's first steps, and DFT finished it. No distortion of lower symmetry was looked for, except any that an order of spins or orbitals brings, so the crystal may be unstable against one.", "The hull is built from a list of measured and predicted phases of these elements, in the same method. Most of those were relaxed by a learned potential and then loosely by DFT, which in a few left the potential's cell as it was.", "In our tests the cohesive energies of 22 transition metals missed by 0.4 eV per atom on average, and a compound carries its elements' errors in proportion.", "The states at the Fermi level are averaged over about 0.1 eV.", "Our list of phases has no other structure of this formula, so none was compared.", "r²SCAN puts the magnetic metals Cr, Fe and Co too low in energy beside many of their compounds, so one that has been made can seem unstable, most of all where that element is among its competing phases. In our tests, the formation energies of CoSb, Co₂P, Zr₂Co, HfCo₂, FeGe, FeSi and Cr₃Si lay about 0.1 to 0.2 eV per atom above measured ones, but those of Pt's alloys with Cr or Fe (CrPt₃, FePt, FePt₃ and Fe₃Pt) lay about as far below."], "structure": {"cell": {"a": 5.225, "c": 4.927}, "sites": [["La", "2e", 0, 0.5, 0.5], ["Co", "1b", 0, 0, 0.5], ["Ag", "1c", 0.5, 0.5, 0], ["In", "1a", 0, 0, 0]], "relaxed_in": "r²SCAN", "before_relaxation": {"source": "a calculated one from the Alexandria database", "space_group": "P4/mmm", "cell": {"a": 5.252, "c": 4.961}, "sites": [["La", "2e", 0, 0.5, 0.5], ["Co", "1b", 0, 0, 0.5], ["Ag", "1c", 0.5, 0.5, 0], ["In", "1a", 0, 0, 0]]}}, "values": {"formation_energy_eV_per_atom": -0.207, "energy_above_hull_meV_per_atom": 168, "cohesive_energy_eV_per_atom": 3.78, "band_gap_eV": 0.0, "states_at_fermi_level_per_eV_per_atom": 0.82, "unenhanced_sommerfeld_coefficient_mJ_per_K2_per_mol_of_atoms": 1.92, "density_g_per_cm3": 6.91, "volume_Å3_per_atom": 26.9, "magnetic_order": "none", "dimensions_of_bonding": 3, "is_polar": false, "nearest_neighbours_Å": {"Co–In": 2.46, "La–Co": 2.61, "La–Ag": 3.59}, "neighbours": {"La": "2 Co at 2.61 Å (180° apart), 4 Ag at 3.59 Å, 4 In at 3.59 Å and 4 La at 3.69 Å", "Co": "2 In at 2.46 Å and 4 La at 2.61 Å", "Ag": "8 La at 3.59 Å and 4 In at 3.69 Å [cuboctahedron]", "In": "2 Co at 2.46 Å (180° apart), 8 La at 3.59 Å and 4 Ag at 3.69 Å"}, "lowest_mixture_of_other_formulas": [{"formula": "La5In3", "space_group": "I4/mcm", "share_of_atoms": 0.4, "formation_energy_eV_per_atom": -0.547, "structure_is_by_analogy": true}, {"formula": "La2Ag2In", "space_group": "Cmmm", "share_of_atoms": 0.25, "formation_energy_eV_per_atom": -0.447, "structure_is_by_analogy": true}, {"formula": "Co", "share_of_atoms": 0.2}, {"formula": "LaAg2", "space_group": "Imma", "share_of_atoms": 0.15, "formation_energy_eV_per_atom": -0.3, "structure_is_from": "the Materials Project"}], "energy_above_that_mixture_meV_per_atom": 168}, "notes_on_the_results": {"notes": ["The formation energy is relative to double hcp La, ferromagnetic fcc Co (lower in r²SCAN than its usual form), fcc Ag and tetragonal In.", "No lower state came from starting with parallel or opposed spins. The first, coarse run had moments, which died in the relaxation."]}, "run_times": {"relaxation_and_ground_state": ["The learned potential PET-OMat, first guess at the structure, which DFT may not use (5 atoms): 15 s on 4 vCPUs (AMD EPYC).", "r²SCAN single point, 16 runs: from 10 s (5 atoms, 392 k-points, light settings) to 44 s (10 atoms, 196 k-points, spin-polarised, light settings) on 4 vCPUs (Intel Xeon), summing to 6.8 min.", "r²SCAN single point (10 atoms, 196 k-points, spin-polarised, light settings): 28 s on 16 vCPUs (Intel Xeon).", "r²SCAN relaxation, 3 runs (5 atoms, 5 steps): from 31 s to 55 s (both of those: 250 k-points, spin-polarised) on 4 vCPUs (Intel Xeon), summing to 2.0 min.", "r²SCAN single point with band energies (5 atoms, 320 k-points, bands at 168 k-points): 17 s on 4 vCPUs (Intel Xeon).", "Together these used 45 vCPU-minutes."]}}